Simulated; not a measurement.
{"formula": "UCo2Si2", "space_group": "I4/mmm", "property": "orbital make-up of the electronic states", "method": {"name": "r²SCAN, with Löwdin's projections of the states", "program": "our DFT code", "known_error": "In our tests on 61 crystals, our DFT code and VASP agreed within 0.05 eV on a centre and 1 point on a share nine times in ten, but another choice of orbitals often changes a share by 10 to 60% of itself, and typically moves a centre by 0.1 eV, or by 0.3 for an early metal's d and 0.7 for a metal's p."}, "notes": ["Our DFT code projects the states on free atoms' orbitals, made orthogonal by Löwdin's method, and our own script averages over energy, so counts and shares are approximate.", "A shell's centre is the mean energy of the middle 80% of its filled states, over all its element's atoms, and its marks are the means around their 10% and 90% points. Its count includes its share of the bonds, so a formally empty shell has one too.", "Energies are from the Fermi level, and states are counted down to −12 eV, or −17 for U 6d and Si 3p. A shell may have gaps between its marks, so its centre is a mean and needn't be a level. Weight in a distant band can pull a mark far out, and the centre too.", "In reality the 5f states of U are much changed by spin–orbit coupling and by correlation, which are left out, so their figures are only a rough guide.", "Densities of states are of both spins, and are converged to about 5%, except beside narrow peaks and in dips. Those at the Fermi level are averaged over about 0.1 eV, so beside a steep edge they take in its tail.", "The rest of the states lies in shells that aren't named, such as most elements' outer s, or in no orbital, as between the atoms. Most metals' empty p shells aren't projected on, so their neighbours' counts and shares take in part of that weight.", "The d shell of U is wide enough to take in part of the neighbours' states, so its weight in the filled states and at the Fermi level can be too high.", "The remaining notes are on the crystal's structure and ground state.", "A partly filled 5f shell has several states in r²SCAN, and a calculation can end in one that is up to 0.1 eV per atom above the lowest, with another gap and another ranking of the magnetic orders. In our tests, r²SCAN's volumes for metals with moments on uranium ran from 4% too small to 7% too large.", "DFT can miss strong correlation in the 5f bands of uranium, so the real states at the Fermi level may be quite different.", "r²SCAN can give a metal moments that are too large, or that the real one lacks, and can choose the wrong order."], "caution": "The crystal's structure or ground state is in some doubt; see the notes after the results.", "values": {"filled_shells": {"U 6d": {"electrons_per_atom": 3.0, "centre_eV": -3.26, "lower_mark_eV": -8.6, "upper_mark_eV": -0.6}, "U 5f": {"electrons_per_atom": 2.8, "centre_eV": -0.87, "lower_mark_eV": -2.6, "upper_mark_eV": -0.2}, "Co 3d": {"electrons_per_atom": 7.9, "centre_eV": -2.19, "lower_mark_eV": -4.0, "upper_mark_eV": -0.8}, "Si 3p": {"electrons_per_atom": 2.8, "centre_eV": -3.56, "lower_mark_eV": -6.3, "upper_mark_eV": -1.0}}, "states_at_the_fermi_level_per_eV_per_atom": 0.55, "mean_states_per_eV_per_atom_in_ranges_from_the_fermi_level": {"−1.5 to 0 eV": 1.25, "−0.3 to 0 eV": 0.87, "0 to 0.3 eV": 0.44, "0 to 1.5 eV": 1.08}, "shares_at_the_fermi_level_percent": {"U 5f": 40, "Co 3d": 32, "U 6d": 11, "Si 3p": 11, "the rest": 5}, "states_at_the_fermi_level_per_eV_per_atom_of_its_element": {"U 6d": 0.32, "U 5f": 1.11, "Co 3d": 0.45, "Si 3p": 0.15}}, "structure": {"cell": {"a": 4.002, "c": 9.23}, "sites": [["U", "2a", 0, 0, 0], ["Co", "4d", 0, 0.5, 0.25], ["Si", "4e", 0, 0, 0.3697]], "relaxed_in": "r²SCAN", "starting_structure": "a calculated one from the Materials Project"}, "ground_state": {"method": "r²SCAN", "program": "our DFT code", "energy_above_hull_meV_per_atom": 0, "magnetic_order": "ferrimagnetic"}, "notes_on_the_results": {"notes": ["Within 1.5 eV of the Fermi level the density of states, per eV and atom and averaged over about 0.1 eV, is highest (2.57) at +1.45 eV. Within 1.5 eV of the Fermi level it is lowest (0.42) at +0.15 eV.", "The remaining notes are on the crystal's structure and ground state.", "One compound that might be among its lowest competing phases, U₆Co₃₀Si₁₉ (from the Materials Project, space group P6_3/m, with 110 atoms in its primitive cell), went uncalculated, so the energy above the hull may be too low.", "Learned potentials relaxed some other structures of this formula and put them higher, and DFT didn't calculate them, so one may still be lower.", "The ground state's moments on uranium are the spins alone, without the orbital moments that spin–orbit coupling brings. The real moments on uranium, and their order, may be quite different, and in many such metals they vanish."]}, "run_times": {"this_property": ["Our DFT code, r²SCAN single point with density of states (5 atoms, 10×10×10 k-mesh, 18×18×18 k-mesh for the density of states, spin-polarised): 20 s on 16 vCPUs (AMD EPYC)."]}}